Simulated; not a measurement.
{"formula": "SrTiF6", "space_group": "R-3m", "property": "relaxed structure and formation energy", "method": {"name": "r²SCAN", "program": "dft", "known_error": "On oxides and halides in our tests, it missed measured formation enthalpies by 0.07 eV per atom and volumes by 1% on average. Its competing phases and elements may have used any of our builds. Put on one zero, their energies agreed within 0.13 meV per atom in nine of ten, but about one magnetic run in fifty ended in another state."}, "notes": ["A learned potential took the relaxation's first steps, and DFT finished it. No distortion of lower symmetry was looked for, except any that an order of spins or orbitals brings, so the crystal may be unstable against one.", "The hull is built from a list of measured and predicted phases of these elements, in the same method. Most of those were relaxed by a learned potential and then loosely by DFT, which in a few left the potential's cell as it was.", "In our tests the cohesive energies of 22 transition metals missed by 0.4 eV per atom on average, and a compound carries its elements' errors in proportion.", "The formation energy is relative to fcc Sr (ferromagnetic in r²SCAN, unlike the real metal; the moments lower that metal by about 8 meV per Sr atom), ω-Ti (lower in r²SCAN than its usual form) and F₂ molecules.", "The gap of a halide in r²SCAN is typically 25 to 35% too narrow, by our tests."], "values": {"formation_energy_eV_per_atom": -3.926, "energy_above_hull_meV_per_atom": 0, "cohesive_energy_eV_per_atom": 5.4, "band_gap_eV": 4.91, "gap_is_direct": false, "least_direct_gap_eV": 5.03, "density_g_per_cm3": 4.01, "volume_Å3_per_atom": 12.91, "magnetic_order": "none", "dimensions_of_bonding": 3, "is_polar": false, "nearest_neighbours_Å": {"Ti–F": 1.87, "Sr–F": 2.65}, "neighbours": {"Sr": "12 F (6 at 2.65 and 6 at 2.79 Å)", "Ti": "6 F at 1.87 Å [TiF₆ octahedron, angles 87 to 93°]", "F": "1 Ti at 1.87 Å and 2 Sr at 2.65 and 2.79 Å"}, "shortest_distances_of_other_pairs_Å": {"Sr–Ti": 3.49}, "lowest_mixture_of_other_formulas": [{"formula": "TiF4", "space_group": "Pnma", "share_of_atoms": 0.625, "formation_energy_eV_per_atom": -3.623, "structure_is_from": "the Materials Project"}, {"formula": "SrF2", "space_group": "Fm-3m", "share_of_atoms": 0.375, "formation_energy_eV_per_atom": -4.24, "structure_is_from": "the Materials Project"}], "energy_above_that_mixture_meV_per_atom": -72}, "structure": {"cell": {"a": 7.158, "c": 6.984}, "sites": [["Sr", "3a", 0, 0, 0], ["Ti", "3b", 0, 0, 0.5], ["F", "18h", 0.1197, 0.8803, 0.6623]], "relaxed_in": "r²SCAN", "before_relaxation": {"source": "a calculated one from the Alexandria database", "space_group": "R-3m", "cell": {"a": 7.268, "c": 7.104}, "sites": [["Sr", "3a", 0, 0, 0], ["Ti", "3b", 0, 0, 0.5], ["F", "18h", 0.1193, 0.8807, 0.6612]]}}, "notes_on_the_results": {"notes": ["Through its 12 F, Sr shares faces with 2 Ti, edges with 6 Sr, and corners with 6 Ti. Through its 6 F, Ti shares faces with 2 Sr, and corners with 6 Sr.", "Another structure of this formula, one built by analogy with a form of MgTiF₆, in space group R-3, lies 13 meV per atom above the crystal.", "The relaxed crystal is itself among the listed phases, one built by analogy with a form of BaTiF₆.", "No moments survive from a start with parallel spins.", "The band gap is indirect, from Γ to the zone-boundary point k = (0.5, 0.5, 0). The least direct gap lies at Γ. Here k is in the reciprocal axes of the conventional cell."]}, "run_times": {"relaxation_and_ground_state": ["The learned potential PET-MAD, first guess at the structure, which DFT may not use (8 atoms): 10 s on 4 vCPUs (Intel Xeon).", "r²SCAN single point, 2 runs (8 atoms): 4 s (100 k-points, spin-polarised) and 7 s (432 k-points) on 4 vCPUs.", "r²SCAN relaxation (8 atoms, 100 k-points, 4 steps): 7 s on 4 vCPUs (Intel Xeon).", "r²SCAN single point with band energies, 2 runs (8 atoms, 100 k-points): 5 s (bands at 8 k-points) and 8 s (bands at 82 k-points) on 4 vCPUs (Intel Xeon).", "Together these used 2.7 vCPU-minutes."]}}